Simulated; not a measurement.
{"formula": "ScAu3Al", "space_group": "C2/m", "property": "electric field gradients and quadrupole couplings", "method": {"name": "r²SCAN", "program": "dft", "known_error": "These runs use's own PAW data, which differ from the ground state's."}, "notes": ["The gradients are for atoms at rest. Vzz is the tensor's principal value of largest size. A coupling is the size of eQVzz/h, for the isotope's tabulated quadrupole moment Q (Stone, IAEA, INDC(NDS)-0833, 2021). A site's number counts its element's sites in the structure's order.", "Spin–orbit coupling is left out, which can move the gradients at and beside Au. In our tests it moved some heavy elements' by next to nothing, and Bi's in Bi₂Se₃ by over half."], "caution": "Some of these results are doubtful; see the notes after them.", "structure": {"cell": {"a": 14.559, "b": 4.877, "c": 4.92, "beta": 92.31}, "sites": [["Sc", "4i", 0.1496, 0, 0.2721], ["Au", "4i", 0.0536, 0, 0.7584], ["Au", "4i", 0.2506, 0, 0.7915], ["Au", "4i", 0.4477, 0, 0.7458], ["Al", "4i", 0.361, 0, 0.2518]], "relaxed_in": "r²SCAN", "starting_structure": "a calculated one from the Alexandria database"}, "values": {"sites": {"Sc": {"Vzz_1e21_V_per_m2": -1.06, "asymmetry": 0.38, "isotope": "45Sc", "quadrupole_coupling_size_MHz": 5.66, "highest_NQR_line_MHz": 1.2}, "Au1": {"Vzz_1e21_V_per_m2": 10.9, "asymmetry": 0.98, "isotope": "197Au", "quadrupole_coupling_size_MHz": 144, "highest_NQR_line_MHz": 82.8}, "Au2": {"Vzz_1e21_V_per_m2": -12.6, "asymmetry": 0.17, "Vzz_axis": "at 39° to its shortest bond (to Al)", "isotope": "197Au", "quadrupole_coupling_size_MHz": 167, "highest_NQR_line_MHz": 83.8}, "Au3": {"Vzz_1e21_V_per_m2": -11.0, "asymmetry": 0.68, "Vzz_axis": "at 52° to its shortest bond (to Al)", "isotope": "197Au", "quadrupole_coupling_size_MHz": 145, "highest_NQR_line_MHz": 77.7}, "Al": {"Vzz_1e21_V_per_m2": -1.28, "asymmetry": 0.46, "isotope": "27Al", "quadrupole_coupling_size_MHz": 4.54, "highest_NQR_line_MHz": 1.31}}}, "ground_state": {"method": "r²SCAN", "program": "dft", "energy_above_hull_meV_per_atom": 33, "magnetic_order": "none"}, "notes_on_the_results": {"notes": ["By Löwdin's projections in the DFT code, Au1's d orbitals hold 9.64 electrons, and dxy + dx²−y² − (dxz + dyz)/2 − dz² is −0.02, with z along the axis of Vzz; Au2's d orbitals hold 9.60 electrons, and dxy + dx²−y² − (dxz + dyz)/2 − dz² is +0.01, with z along the axis of Vzz; Au3's d orbitals hold 9.63 electrons, and dxy + dx²−y² − (dxz + dyz)/2 − dz² is +0.03, with z along the axis of Vzz. These counts move charge from anions to cations, so they compare only between sites with like neighbours, and to about 0.03 electron. A positive imbalance makes Vzz more positive, but uneven p orbitals, which aren't counted, often outweigh it.", "The gradient at Au1, Au2 and Au3 is less sure than the known error says. Those of linear gold(I) were 11 to 38% too small, and those of square-planar gold(III) up to 1.9 mm/s off, most of all where the measured one is near zero.", "At Sc and Al, a coarser mesh of k-points may change the gradient by up to a quarter, or by 0.04 × 10²¹ V/m² where it is small.", "Where the asymmetry is near 1, Vzz's sign and axis say little."]}, "run_times": {"this_property": ["r²SCAN single point with electric field gradients (10 atoms, 2,304 k-points): 1.7 min on 16 vCPUs (Intel Xeon).", "r²SCAN single point with electric field gradients on a coarser k-mesh as a check (10 atoms, 1,200 k-points): 2.0 min on 4 vCPUs (Intel Xeon).", "r²SCAN single point (10 atoms, 480 k-points): 18 s on 16 vCPUs (AMD EPYC).", "Together these used 40 vCPU-minutes."]}}